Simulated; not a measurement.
{"series": "Rh adatoms at an A step (with a square microfacet) of Rh(111), with a solute in its edge", "what_changes": "the solute", "about": "These values are gathered from the members' own records, and the series may have further members that aren't given here. A pair of members is compared in the methods that have both. The methods disagree on it if two put it in opposite orders, each by more than any stated margin, and it's otherwise too close to tell if one is within that margin. Signs are counted likewise. A percentage is null where the mean size is within the margin. Agreement between methods doesn't show that they're right.", "quantities": [{"quantity": "barrier for hopping along the step's foot, in eV", "methods_and_checks": ["Plane-wave PAW in the DFT code. Sites and paths were searched on a learned potential that was corrected to each member's first method, and were converged in every semilocal one, while any hybrid's values are single points. The steps lie only four to six rows apart, and wider terraces weren't tried. That, the slab's thinness and its k-mesh can each move a small value by a large part of itself. A barrier for hopping is the highest saddle on the lowest route that was found from the adatom's lowest site to a copy of it, less that site's energy. Against 5 measured barriers along steps, r²SCAN+rVV10's median error is 35% (0.27 eV), and against 10 measured Ehrlich–Schwoebel barriers it is 0.15 eV (120% of their mean size), with 0.68 eV the worst. PBEsol's are 39% and 136%, and RPBE's 30% and 98%. Always guessing the median measured value would err by 18% and 0.05 eV (44%), so both miss our marks. It was noticed afterwards that one measured descent probably counts from a trap at the step's brink. Counted so, r²SCAN+rVV10's median error falls to 0.10 eV (85%), which still misses. Real steps have kinks, at which descent can be easier."], "members": [{"member": "none", "note": "Its own record lists a doubt.", "PBEsol": 0.783, "r²SCAN+rVV10": 0.733, "RPBE": 0.677}, {"member": "Mg", "note": "Its own record lists a doubt, and the adatom is only metastable on the surface.", "PBEsol": 0.884, "r²SCAN+rVV10": 0.825, "RPBE": 0.755}, {"member": "Al", "note": "Its own record lists a doubt.", "PBEsol": 0.852, "r²SCAN+rVV10": 0.804, "RPBE": 0.783}, {"member": "Si", "note": "Its own record lists a doubt, and the adatom is only metastable on the surface.", "PBEsol": 0.888, "r²SCAN+rVV10": 0.864, "RPBE": 0.823}, {"member": "Ti", "note": "Its own record lists a doubt.", "PBEsol": 0.852, "r²SCAN+rVV10": 0.853, "RPBE": 0.803}, {"member": "Mn", "note": "Its own record lists a doubt, and the adatom is only metastable on the surface.", "PBEsol": 0.874, "r²SCAN+rVV10": 0.825, "RPBE": 0.747}, {"member": "Co", "PBEsol": 0.872, "r²SCAN+rVV10": 0.801, "RPBE": 0.752}, {"member": "Ni", "note": "Its own record lists a doubt.", "PBEsol": 0.894, "r²SCAN+rVV10": 0.806, "RPBE": 0.756}, {"member": "Cu", "note": "Its own record lists a doubt.", "PBEsol": 0.892, "r²SCAN+rVV10": 0.784, "RPBE": 0.757}, {"member": "Zn", "note": "Its own record lists a doubt.", "PBEsol": 0.883, "r²SCAN+rVV10": 0.805, "RPBE": 0.754}, {"member": "Ge", "note": "Its own record lists a doubt, and the adatom is only metastable on the surface.", "PBEsol": 0.754, "r²SCAN+rVV10": 0.714, "RPBE": 0.671}, {"member": "Ru", "note": "Its own record lists a doubt.", "PBEsol": 0.931, "r²SCAN+rVV10": 0.84, "RPBE": 0.828}, {"member": "Ag", "note": "Its own record lists a doubt, and the adatom is only metastable on the surface.", "PBEsol": 0.798, "r²SCAN+rVV10": 0.692, "RPBE": 0.682}, {"member": "In", "note": "Its own record lists a doubt.", "PBEsol": 0.758, "r²SCAN+rVV10": 0.695, "RPBE": 0.649}, {"member": "Sn", "note": "Its own record lists a doubt.", "PBEsol": 0.703, "r²SCAN+rVV10": 0.656, "RPBE": 0.602}, {"member": "Sb", "note": "Its own record lists a doubt, and the adatom is only metastable on the surface.", "PBEsol": 0.672, "r²SCAN+rVV10": 0.631, "RPBE": 0.576}, {"member": "Ta", "note": "Its own record lists a doubt.", "PBEsol": 1.0, "r²SCAN+rVV10": 1.001, "RPBE": 0.949}, {"member": "W", "note": "Its own record lists a doubt.", "PBEsol": 1.163, "r²SCAN+rVV10": 1.16, "RPBE": 1.103}, {"member": "Bi", "note": "Its own record lists a doubt, and the adatom is only metastable on the surface.", "PBEsol": 0.661, "r²SCAN+rVV10": 0.622, "RPBE": 0.567}], "agreement": {"margin": 0.02, "all methods": {"on_each_member's_sign": {"agree": 19, "disagree": 0}, "on_each_pair's_order": {"agree": 126, "disagree": 12, "too_close_to_tell": 33}}, "r²SCAN+rVV10 against PBEsol": {"on_each_member's_sign": {"agree": 19, "disagree": 0}, "on_each_pair's_order": {"agree": 128, "disagree": 7, "too_close_to_tell": 36}, "mean_difference": -0.0528, "mean_absolute_difference_as_percent_of_the_mean_size": 6.2, "mean_absolute_difference_in_changes_between_members_as_percent_of_their_mean_size": 29.5}, "RPBE against PBEsol": {"on_each_member's_sign": {"agree": 19, "disagree": 0}, "on_each_pair's_order": {"agree": 130, "disagree": 10, "too_close_to_tell": 31}, "mean_difference": -0.0989, "mean_absolute_difference_as_percent_of_the_mean_size": 11.7, "mean_absolute_difference_in_changes_between_members_as_percent_of_their_mean_size": 26.1}}}, {"quantity": "Ehrlich–Schwoebel barrier, by a hop, in eV"}, {"quantity": "Ehrlich–Schwoebel barrier, by exchange, in eV"}, {"quantity": "energy at the step's foot, from the terrace, in eV", "methods_and_checks": ["Plane-wave PAW in the DFT code. Sites and paths were searched on a learned potential that was corrected to each member's first method, and were converged in every semilocal one, while any hybrid's values are single points. The steps lie only four to six rows apart, and wider terraces weren't tried. That, the slab's thinness and its k-mesh can each move a small value by a large part of itself. It is negative where the step's foot binds the adatom more strongly than the terrace does. It wasn't checked against measurements."], "members": [{"member": "none", "note": "Its own record lists a doubt.", "PBEsol": -1.303, "r²SCAN+rVV10": -1.213, "RPBE": -1.03}, {"member": "Mg", "note": "Its own record lists a doubt, and the adatom is only metastable on the surface.", "PBEsol": -1.194, "r²SCAN+rVV10": -1.076, "RPBE": -0.995}, {"member": "Al", "note": "Its own record lists a doubt.", "PBEsol": -1.449, "r²SCAN+rVV10": -1.34, "RPBE": -1.211}, {"member": "Si", "note": "Its own record lists a doubt, and the adatom is only metastable on the surface.", "PBEsol": -1.461, "r²SCAN+rVV10": -1.363, "RPBE": -1.216}, {"member": "Ti", "note": "Its own record lists a doubt.", "PBEsol": -1.401, "RPBE": -1.188}, {"member": "Mn", "note": "Its own record lists a doubt, and the adatom is only metastable on the surface.", "PBEsol": -1.268, "r²SCAN+rVV10": -1.142, "RPBE": -1.03}, {"member": "Co", "PBEsol": -1.231, "r²SCAN+rVV10": -1.224, "RPBE": -1.023}, {"member": "Ni", "note": "Its own record lists a doubt.", "PBEsol": -1.191, "r²SCAN+rVV10": -1.171, "RPBE": -0.954}, {"member": "Cu", "note": "Its own record lists a doubt.", "PBEsol": -1.157, "r²SCAN+rVV10": -1.056, "RPBE": -0.917}, {"member": "Zn", "note": "Its own record lists a doubt.", "PBEsol": -1.25, "r²SCAN+rVV10": -1.125, "RPBE": -1.01}, {"member": "Ge", "note": "Its own record lists a doubt, and the adatom is only metastable on the surface.", "PBEsol": -1.311, "r²SCAN+rVV10": -1.232, "RPBE": -1.053}, {"member": "Ru", "note": "Its own record lists a doubt.", "PBEsol": -1.342, "r²SCAN+rVV10": -1.275, "RPBE": -1.079}, {"member": "Ag", "note": "Its own record lists a doubt, and the adatom is only metastable on the surface.", "PBEsol": -1.076, "r²SCAN+rVV10": -0.939, "RPBE": -0.822}, {"member": "In", "note": "Its own record lists a doubt.", "PBEsol": -1.276, "r²SCAN+rVV10": -1.173, "RPBE": -1.02}, {"member": "Sn", "note": "Its own record lists a doubt.", "PBEsol": -1.285, "r²SCAN+rVV10": -1.204, "RPBE": -1.026}, {"member": "Sb", "note": "Its own record lists a doubt, and the adatom is only metastable on the surface.", "PBEsol": -1.182, "r²SCAN+rVV10": -1.115, "RPBE": -0.921}, {"member": "Ta", "note": "Its own record lists a doubt.", "PBEsol": -1.598, "r²SCAN+rVV10": -1.538, "RPBE": -1.367}, {"member": "W", "note": "Its own record lists a doubt.", "PBEsol": -1.659, "r²SCAN+rVV10": -1.603, "RPBE": -1.428}, {"member": "Bi", "note": "Its own record lists a doubt, and the adatom is only metastable on the surface.", "PBEsol": -1.059, "r²SCAN+rVV10": -0.964, "RPBE": -0.81}]}, {"quantity": "adsorption energy at the step's foot, in eV", "methods_and_checks": ["Plane-wave PAW in the DFT code. Sites and paths were searched on a learned potential that was corrected to each member's first method, and were converged in every semilocal one, while any hybrid's values are single points. The steps lie only four to six rows apart, and wider terraces weren't tried. That, the slab's thinness and its k-mesh can each move a small value by a large part of itself. An adsorption energy is from the clean slab and the free atom, and is negative where the atom binds. Against 26 measured adsorption energies of metal atoms, nearly all on metals, r²SCAN+rVV10's median error is 26% (0.53 eV; always guessing the measured median gives 15%), and it binds too strongly in 21. That misses our mark of 10%."], "members": [{"member": "none", "note": "Its own record lists a doubt.", "PBEsol": -6.285, "r²SCAN+rVV10": -5.431, "RPBE": -4.701}, {"member": "Mg", "note": "Its own record lists a doubt, and the adatom is only metastable on the surface.", "PBEsol": -6.181, "r²SCAN+rVV10": -5.352, "RPBE": -4.682}, {"member": "Al", "note": "Its own record lists a doubt.", "PBEsol": -6.371, "r²SCAN+rVV10": -5.528, "RPBE": -4.85}, {"member": "Si", "note": "Its own record lists a doubt, and the adatom is only metastable on the surface.", "PBEsol": -6.363, "r²SCAN+rVV10": -5.523, "RPBE": -4.844}, {"member": "Ti", "note": "Its own record lists a doubt.", "PBEsol": -6.483, "r²SCAN+rVV10": -5.664, "RPBE": -4.957}, {"member": "Mn", "note": "Its own record lists a doubt, and the adatom is only metastable on the surface.", "PBEsol": -6.273, "r²SCAN+rVV10": -5.395, "RPBE": -4.722}, {"member": "Co", "PBEsol": -6.276, "r²SCAN+rVV10": -5.441, "RPBE": -4.733}, {"member": "Ni", "note": "Its own record lists a doubt.", "PBEsol": -6.179, "r²SCAN+rVV10": -5.402, "RPBE": -4.636}, {"member": "Cu", "note": "Its own record lists a doubt.", "PBEsol": -6.132, "r²SCAN+rVV10": -5.299, "RPBE": -4.582}, {"member": "Zn", "note": "Its own record lists a doubt.", "PBEsol": -6.188, "r²SCAN+rVV10": -5.351, "RPBE": -4.644}, {"member": "Ge", "note": "Its own record lists a doubt, and the adatom is only metastable on the surface.", "PBEsol": -6.191, "r²SCAN+rVV10": -5.345, "RPBE": -4.648}, {"member": "Ru", "note": "Its own record lists a doubt.", "PBEsol": -6.445, "r²SCAN+rVV10": -5.534, "RPBE": -4.861}, {"member": "Ag", "note": "Its own record lists a doubt, and the adatom is only metastable on the surface.", "PBEsol": -6.044, "r²SCAN+rVV10": -5.199, "RPBE": -4.478}, {"member": "In", "note": "Its own record lists a doubt.", "PBEsol": -6.179, "r²SCAN+rVV10": -5.342, "RPBE": -4.629}, {"member": "Sn", "note": "Its own record lists a doubt.", "PBEsol": -6.157, "r²SCAN+rVV10": -5.316, "RPBE": -4.612}, {"member": "Sb", "note": "Its own record lists a doubt, and the adatom is only metastable on the surface.", "PBEsol": -6.039, "r²SCAN+rVV10": -5.185, "RPBE": -4.496}, {"member": "Ta", "note": "Its own record lists a doubt.", "PBEsol": -6.652, "r²SCAN+rVV10": -5.839, "RPBE": -5.117}, {"member": "W", "note": "Its own record lists a doubt.", "PBEsol": -6.755, "r²SCAN+rVV10": -5.931, "RPBE": -5.216}, {"member": "Bi", "note": "Its own record lists a doubt, and the adatom is only metastable on the surface.", "PBEsol": -5.913, "r²SCAN+rVV10": -5.058, "RPBE": -4.38}], "agreement": {"margin": 0.02, "all methods": {"on_each_member's_sign": {"agree": 19, "disagree": 0}, "on_each_pair's_order": {"agree": 150, "disagree": 2, "too_close_to_tell": 19}}, "r²SCAN+rVV10 against PBEsol": {"on_each_member's_sign": {"agree": 19, "disagree": 0}, "on_each_pair's_order": {"agree": 152, "disagree": 0, "too_close_to_tell": 19}, "mean_difference": 0.841, "mean_absolute_difference_as_percent_of_the_mean_size": 13.4, "mean_absolute_difference_in_changes_between_members_as_percent_of_their_mean_size": 12.0}, "RPBE against PBEsol": {"on_each_member's_sign": {"agree": 19, "disagree": 0}, "on_each_pair's_order": {"agree": 152, "disagree": 0, "too_close_to_tell": 19}, "mean_difference": 1.54, "mean_absolute_difference_as_percent_of_the_mean_size": 24.6, "mean_absolute_difference_in_changes_between_members_as_percent_of_their_mean_size": 9.7}}}]}